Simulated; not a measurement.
{"material": "amorphous SiO₂/largely crystalline HfO₂ with an oxide layer of 75% Al and 25% Sc", "family": "dipole layers between amorphous silica and largely crystalline hafnia", "design": {"dopant": "Sc", "codopant": "Al", "share": 75}, "added_cations_1e14_per_cm2": {"Al": 5.44, "Sc": 1.81}, "method": "Learned potentials made this structure. NEP89 quenched the two films, and PET-MAD relaxed them, and then, with every mass set to 25 u, melted the middle of the stack at 5000 K, held it at 3200 K for 4.5 ps, cooled it to 1400 K in 9 ps and then to 100 K, and relaxed it. r²SCAN at 500 eV (PAW, Γ point, dipole correction) then relaxed it for up to 12 steps, towards 0.12 eV/Å. Atoms tagged 0 stayed where the potentials put them, and those tagged 2 moved as one body. The undoped stacks' and crystalline oxides' values were calculated beforehand in the DFT code, with the same PAW files. A threshold shift is the vacuum step of a blank, which is the same stack with a layer of HfO₂, less this stack's.", "check_against_measurements": "This method missed its check: for six elements, differences between mean shifts were 0.32 V off, where 0.25 was allowed and predicting no change gives 0.44. That supports a large change's direction, and not its size. The other quantities are unchecked. Measured with Al alone, in other stacks: +40 mV for each 10¹⁴/cm² (Suarez-Segovia et al., IEEE Electron Device Letters), and +0.12 V for 0.56 nm of its oxide (Zheng et al., IEEE Transactions on Electron Devices, 2022). Measured with Sc alone, in other stacks: −0.05 V for a whole film of its oxide, with fixed charge taken out (Adachi et al., ECS Transactions 11(4), 157, 2007).", "limits": "There is no silicon channel, gate metal or fixed charge, and the layer was put at the interface by hand. The potentials have no explicit long-range electrostatics. PET-MAD's energies favour large dipoles more than r²SCAN's do, so it probably exaggerates differences between layers. The slab's free faces can set its gap. The melt's height is fixed by an assumed volume for each oxide, which the added thickness mostly repeats.", "note": "This is one small glass. Its step scatters from glass to glass by 0.6 to 1.2 V, depending on the layer, so only the mean of many is a prediction. A state's shares are as the DFT code divides it among the atoms, and another division would give other shares.", "zero_of_the_shifts": "The blank only adds HfO₂ to HfO₂, which should shift nothing, yet its vacuum step lies 0.26 ± 0.05 V from that of the stack with no layer, for an unknown cause. So the zero of these shifts is unsure by about that much, and those from the blank were mostly more negative than the measured ones.", "threshold_shift_of_all_cells_V": {"mean": 0.098, "standard_error": 0.076, "cells": 128, "mean_from_the_stack_with_no_layer": 0.363}, "r2SCAN": {"vacuum_step_hafnia_less_silica_eV": -0.964, "slab_gap_eV": 4.392, "highest_filled_state_shares": {"O": 0.95, "Si": 0.0, "Hf": 0.04, "Al": 0.01, "Sc": 0.0}, "lowest_empty_state_shares": {"O": 0.39, "Si": 0.0, "Hf": 0.61, "Al": 0.0, "Sc": 0.0}, "threshold_shift_V": -0.732, "largest_force_left_eV_per_angstrom": 0.097, "dopants": {"Al": {"effective_coordination_number": 3.82, "oxygen_bond_angstrom": 1.757, "share_of_its_oxygens_on_Si": 0.5, "share_of_its_oxygens_on_Hf": 0.35}, "Sc": {"effective_coordination_number": 4.33, "oxygen_bond_angstrom": 2.018, "share_of_its_oxygens_on_Si": 0.29, "share_of_its_oxygens_on_Hf": 0.29}}, "Si_O_Si_bridges": 41, "oxygens_on_one_Si": 13, "O_O_bonds": 0}, "structure_from_the_learned_potentials": {"cell_angstrom": [10.5, 10.5, 29.0], "elements": "O O O O O Si Si O O O O O O O Si O O Si O O O Si Si Si Si O O Si O O O Si O Si O O O O O O O Si O O O Si O Si O O Si Si O O Si O Si O O Si Si O O O Si O Si O O Si O Si O O O O Hf Hf O Hf Hf O O O O O O O O Hf O O Hf Hf O Hf O Hf Hf O O O Hf O Hf Hf O Hf O Hf O O O O Hf O Hf Hf O Hf O Hf O Hf O O O O O O O O O O O O O O O Hf Hf Hf O O Al O O O Al O O Al O O Al O O O Sc Al O O Sc Al", "tags": "00010000110000011110000101110100111110010010011010111110110100111001111021121221221111122221212221111121122211212212122211121112221211222121211211111111111111111111", "positions_angstrom": [[8.595, 2.858, 5.471], [7.49, 2.323, 7.781], [4.572, 2.184, 8.066], [4.526, 5.543, 13.371], [8.938, 7.068, 8.722], [7.246, 3.088, 6.372], [4.482, 1.883, 6.476], [7.182, 4.684, 6.655], [7.779, 3.18, 11.722], [5.2, 10.047, 9.663], [0.291, 10.341, 8.136], [3.583, 8.041, 6.019], [9.866, 8.601, 6.429], [5.073, 6.066, 6.583], [10.054, 2.414, 6.073], [8.55, 8.993, 15.394], [1.935, 5.596, 12.65], [4.203, 2.738, 9.555], [3.222, 1.353, 10.038], [5.875, 2.416, 5.792], [7.478, 7.368, 6.621], [3.532, 6.531, 6.623], [8.811, 2.454, 8.703], [5.421, 6.1, 14.556], [6.568, 6.095, 7.158], [8.866, 3.834, 9.527], [3.023, 9.299, 10.886], [2.584, 1.167, 15.88], [2.935, 6.519, 8.144], [3.54, 4.239, 9.766], [10.207, 0.818, 5.735], [3.209, 9.513, 6.607], [3.271, 3.339, 12.474], [9.969, 8.785, 11.954], [8.486, 8.851, 12.503], [10.044, 4.688, 11.78], [8.994, 1.149, 9.616], [2.65, 5.409, 5.81], [6.499, 6.269, 8.779], [5.498, 2.642, 10.51], [4.184, 0.282, 6.231], [2.167, 3.931, 6.35], [1.269, 5.792, 10.109], [8.343, 9.506, 8.248], [10.048, 2.59, 7.683], [7.627, 6.908, 9.756], [3.718, 0.56, 12.644], [9.527, 10.202, 9.145], [7.915, 5.839, 10.926], [0.786, 3.398, 5.647], [3.095, 4.67, 13.321], [3.764, 9.488, 12.377], [10.03, 9.404, 10.451], [3.058, 8.657, 13.565], [0.7, 5.824, 11.654], [2.064, 4.099, 7.985], [3.586, 10.123, 9.603], [0.409, 9.632, 13.035], [1.741, 9.798, 6.011], [8.632, 4.365, 11.035], [8.673, 8.107, 7.453], [3.147, 9.31, 8.209], [0.098, 7.293, 11.923], [5.367, 9.055, 12.166], [6.237, 9.633, 10.861], [3.262, 2.797, 5.946], [2.335, 5.307, 9.056], [6.64, 6.938, 14.093], [6.897, 0.55, 11.342], [6.505, 2.141, 11.712], [7.083, 8.343, 10.322], [0.245, 10.005, 6.545], [3.812, 2.628, 23.462], [4.864, 2.652, 19.859], [5.883, 2.269, 13.158], [1.37, 2.627, 23.523], [8.858, 0.811, 19.381], [2.519, 4.377, 23.097], [9.019, 7.876, 21.508], [0.994, 9.582, 18.048], [10.431, 6.126, 21.998], [9.06, 9.632, 23.459], [2.37, 6.029, 19.701], [2.023, 4.569, 17.706], [4.394, 3.739, 17.563], [2.545, 0.263, 17.231], [1.801, 2.516, 16.355], [9.059, 2.631, 23.461], [6.618, 2.629, 23.516], [2.518, 0.876, 23.096], [6.299, 0.879, 21.698], [9.934, 4.293, 17.973], [7.765, 4.378, 23.09], [3.468, 4.328, 19.392], [1.37, 9.625, 23.521], [10.433, 2.628, 21.992], [9.022, 0.885, 21.505], [0.696, 2.755, 18.142], [3.627, 0.86, 19.387], [7.559, 6.192, 19.615], [5.049, 0.799, 17.967], [7.627, 2.518, 19.368], [2.518, 7.875, 23.098], [1.762, 0.535, 14.627], [0.708, 6.132, 17.999], [5.181, 6.129, 21.988], [6.295, 4.379, 21.699], [7.766, 7.878, 23.09], [4.901, 9.662, 19.927], [6.176, 2.572, 17.859], [3.771, 0.879, 21.511], [4.792, 7.998, 17.981], [6.619, 6.129, 23.514], [3.812, 9.631, 23.468], [8.694, 7.898, 19.442], [3.77, 7.883, 21.511], [3.377, 7.798, 19.408], [7.768, 0.879, 23.088], [1.047, 0.878, 21.707], [10.434, 9.626, 21.992], [10.093, 6.228, 19.747], [8.528, 4.387, 19.399], [2.323, 2.498, 19.319], [5.181, 2.628, 21.989], [6.674, 2.272, 15.947], [0.818, 8.936, 15.83], [10.114, 2.566, 19.889], [1.045, 4.379, 21.711], [1.372, 6.126, 23.529], [3.814, 6.129, 23.465], [10.204, 9.672, 19.84], [6.62, 9.629, 23.516], [2.389, 9.695, 19.549], [10.329, 0.921, 17.837], [9.016, 4.384, 21.506], [3.768, 4.382, 21.508], [9.06, 6.128, 23.47], [7.022, 4.47, 17.905], [1.047, 7.873, 21.71], [6.17, 9.588, 18.339], [5.18, 9.629, 21.993], [6.105, 6.294, 18.02], [1.953, 7.771, 17.944], [6.297, 7.88, 21.699], [1.61, 9.258, 14.335], [9.455, 1.299, 14.482], [7.595, 9.623, 19.791], [10.357, 6.362, 16.235], [3.046, 3.845, 16.399], [1.006, 1.703, 12.152], [5.235, 5.903, 16.097], [0.297, 0.962, 13.502], [6.418, 10.479, 14.733], [4.004, 1.743, 15.415], [9.822, 8.003, 16.07], [9.893, 8.24, 17.852], [4.882, 5.963, 19.644], [7.616, 0.521, 17.707], [7.194, 8.814, 13.926], [5.607, 1.558, 14.695], [2.814, 4.534, 14.881], [7.296, 7.915, 17.815], [8.144, 0.612, 15.695], [2.694, 1.798, 11.964]]}, "structure_after_r2SCAN": {"cell_angstrom": [10.5, 10.5, 29.0], "elements": "O O O O O Si Si O O O O O O O Si O O Si O O O Si Si Si Si O O Si O O O Si O Si O O O O O O O Si O O O Si O Si O O Si Si O O Si O Si O O Si Si O O O Si O Si O O Si O Si O O O O Hf Hf O Hf Hf O O O O O O O O Hf O O Hf Hf O Hf O Hf Hf O O O Hf O Hf Hf O Hf O Hf O O O O Hf O Hf Hf O Hf O Hf O Hf O O O O O O O O O O O O O O O Hf Hf Hf O O Al O O O Al O O Al O O Al O O O Sc Al O O Sc Al", "tags": "00010000110000011110000101110100111110010010011010111110110100111001111021121221221111122221212221111121122211212212122211121112221211222121211211111111111111111111", "positions_angstrom": [[8.595, 2.858, 5.471], [7.49, 2.323, 7.781], [4.572, 2.184, 8.066], [4.412, 5.289, 13.277], [8.938, 7.068, 8.722], [7.246, 3.088, 6.372], [4.482, 1.883, 6.476], [7.182, 4.684, 6.655], [7.675, 3.159, 11.731], [5.176, 10.045, 9.657], [0.291, 10.341, 8.136], [3.583, 8.041, 6.019], [9.866, 8.601, 6.429], [5.073, 6.066, 6.583], [10.054, 2.414, 6.073], [8.414, 8.639, 15.286], [1.84, 5.47, 12.654], [4.163, 2.714, 9.56], [3.167, 1.299, 10.014], [5.875, 2.416, 5.792], [7.478, 7.368, 6.621], [3.532, 6.531, 6.623], [8.811, 2.454, 8.703], [5.395, 5.757, 14.423], [6.568, 6.095, 7.158], [8.795, 3.827, 9.525], [2.986, 9.222, 10.828], [2.483, 0.798, 15.83], [2.935, 6.519, 8.144], [3.547, 4.239, 9.752], [10.207, 0.818, 5.735], [3.209, 9.513, 6.607], [3.118, 3.182, 12.323], [9.881, 8.648, 11.88], [8.389, 8.701, 12.394], [9.987, 4.57, 11.761], [9.007, 1.151, 9.621], [2.65, 5.409, 5.81], [6.499, 6.269, 8.779], [5.441, 2.572, 10.522], [4.184, 0.282, 6.231], [2.167, 3.931, 6.35], [1.234, 5.718, 10.098], [8.343, 9.506, 8.248], [10.048, 2.59, 7.683], [7.625, 6.895, 9.75], [3.658, 0.421, 12.619], [9.527, 10.202, 9.145], [7.892, 5.823, 10.927], [0.786, 3.398, 5.647], [2.97, 4.458, 13.25], [3.71, 9.352, 12.325], [10.0, 9.347, 10.422], [2.993, 8.454, 13.454], [0.635, 5.704, 11.626], [2.064, 4.099, 7.985], [3.565, 10.103, 9.595], [0.318, 9.414, 12.985], [1.741, 9.798, 6.011], [8.552, 4.323, 11.041], [8.673, 8.107, 7.453], [3.147, 9.31, 8.209], [0.003, 7.16, 11.849], [5.318, 8.944, 12.097], [6.209, 9.595, 10.839], [3.262, 2.797, 5.946], [2.335, 5.307, 9.056], [6.572, 6.623, 13.918], [6.873, 0.498, 11.346], [6.438, 2.073, 11.726], [7.051, 8.33, 10.258], [0.245, 10.005, 6.545], [3.568, 2.153, 23.342], [4.642, 2.187, 19.735], [5.8, 2.137, 13.173], [1.126, 2.152, 23.403], [8.651, 0.346, 19.259], [2.276, 3.902, 22.977], [8.776, 7.401, 21.388], [0.803, 9.137, 17.929], [10.187, 5.651, 21.878], [8.817, 9.156, 23.339], [2.138, 5.582, 19.61], [1.815, 4.158, 17.594], [4.208, 3.382, 17.47], [2.38, -0.131, 17.16], [1.658, 2.132, 16.25], [8.816, 2.156, 23.341], [6.375, 2.154, 23.396], [2.275, 0.401, 22.976], [6.056, 0.404, 21.578], [9.73, 3.843, 17.84], [7.522, 3.903, 22.97], [3.23, 3.897, 19.294], [1.126, 9.15, 23.401], [10.189, 2.153, 21.872], [8.778, 0.41, 21.385], [0.49, 2.308, 18.017], [3.418, 0.396, 19.263], [7.339, 5.747, 19.522], [4.869, 0.345, 17.867], [7.418, 2.054, 19.269], [2.275, 7.4, 22.978], [1.665, 0.185, 14.578], [0.469, 5.694, 17.847], [4.937, 5.654, 21.868], [6.052, 3.904, 21.579], [7.522, 7.402, 22.97], [4.672, 9.188, 19.799], [5.958, 2.149, 17.802], [3.528, 0.404, 21.391], [4.589, 7.524, 17.868], [6.376, 5.654, 23.394], [3.569, 9.156, 23.348], [8.491, 7.444, 19.313], [3.527, 7.408, 21.392], [3.163, 7.334, 19.291], [7.525, 0.404, 22.968], [0.804, 0.402, 21.587], [10.191, 9.151, 21.872], [9.863, 5.768, 19.609], [8.33, 3.939, 19.284], [2.113, 2.049, 19.186], [4.938, 2.153, 21.87], [6.555, 1.879, 15.919], [0.68, 8.522, 15.697], [9.904, 2.108, 19.757], [0.802, 3.904, 21.591], [1.128, 5.651, 23.409], [3.571, 5.654, 23.345], [9.985, 9.204, 19.708], [6.376, 9.154, 23.396], [2.169, 9.237, 19.434], [10.133, 0.475, 17.698], [8.773, 3.909, 21.386], [3.524, 3.907, 21.388], [8.817, 5.653, 23.35], [6.841, 4.018, 17.828], [0.804, 7.398, 21.59], [5.972, 9.124, 18.234], [4.937, 9.154, 21.873], [5.914, 5.835, 17.942], [1.748, 7.313, 17.827], [6.053, 7.404, 21.58], [1.507, 8.934, 14.242], [9.371, 0.995, 14.483], [7.375, 9.156, 19.691], [10.175, 5.949, 16.066], [2.869, 3.477, 16.3], [0.916, 1.471, 12.159], [5.239, 5.48, 15.946], [0.217, 0.705, 13.5], [6.305, 10.179, 14.593], [3.901, 1.386, 15.379], [9.669, 7.602, 15.921], [9.703, 7.795, 17.709], [4.658, 5.506, 19.55], [7.438, 0.028, 17.607], [7.087, 8.525, 13.803], [5.499, 1.257, 14.624], [2.697, 4.217, 14.798], [7.103, 7.454, 17.7], [8.026, 0.261, 15.634], [2.587, 1.608, 11.906]]}, "run_times": ["melt and quench of 2 cells with the learned potential PET-MAD, 64 runs (164 atoms): 2,439 to 7,395 s each on 4 vCPUs (AMD EPYC, Intel Xeon).", "r²SCAN relaxation, 128 runs (164 atoms): 96 to 941 s each on 16 vCPUs (AMD EPYC, Intel Xeon).", "HSE06 single point, 4 runs (164 atoms): 360 to 808 s each on 16 vCPUs (AMD EPYC, Intel Xeon)."]}